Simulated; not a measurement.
{"formula": "Ti3SnO8", "space_group": "P2", "property": "second-order optical susceptibility", "method": {"name": "r²SCAN perturbation theory to third order, for the electrons at low frequency with the ions held", "program": "The DFT code, with our own scripts for the figures over directions", "known_error": "In our tests on 17 crystals with gaps over 1.5 eV in r²SCAN, a main entry was typically 15% from the one measured with infrared light and at worst 3 times it, in NaNO₂, and small entries were far rougher."}, "notes": ["The response has local fields but no excitons, and keeps r²SCAN's own gap, which is about 2.8 eV on its k-mesh, though a mesh can miss the band edges.", "d is half of χ⁽²⁾, in Voigt's notation with x, y and z along a, b and c. Symmetry, and Kleinman's at low frequency, gives the entries that aren't listed, and all change sign in the inverted crystal.", "A powder's d is Kurtz and Perry's root mean square over orientations, which ignores phase matching. The largest d is a size, without its sign.", "Where a cation has a lone pair, as Pb, Bi and Sn can, r²SCAN can greatly overstate the polar distortion, as it did in PbTiO₃ and Sn₂P₂S₆.", "The values leave out spin–orbit coupling.", "The remaining notes are on the crystal's structure and ground state.", "The gap in r²SCAN is typically 20 to 30% too narrow, by our tests."], "structure": {"cell": {"a": 4.599, "b": 5.589, "c": 4.97, "beta": 90.49}, "sites": [["Ti", "1a", 0, 0, 0], ["Ti", "1b", 0, 0.658, 0.5], ["Ti", "1c", 0.5, 0.5131, 0], ["Sn", "1d", 0.5, 0.1578, 0.5], ["O", "2e", 0.2188, 0.9296, 0.6772], ["O", "2e", 0.2324, 0.7054, 0.175], ["O", "2e", 0.2651, 0.2091, 0.155], ["O", "2e", 0.2694, 0.4453, 0.6739]], "relaxed_in": "r²SCAN", "starting_structure": "a calculated one from the Alexandria database"}, "values": {"powder_d_pm_per_V": 4.56, "largest_d_with_pump_and_harmonic_polarised_alike_pm_per_V": 7.6, "light_polarised_for_that_d": "at θ = 66° from z and φ = 63° from x", "d_pm_per_V": {"d22": -6.95, "d14": -2.9, "d16": -1.8, "d23": -1.75}, "refractive_indices_for_light_polarised": {"along b": 2.315, "at θ = 14° from z and φ = 0° from x": 2.47, "at θ = 76° from z and φ = 180° from x": 2.485}, "miller_ratio_pm_per_V": 0.039}, "ground_state": {"method": "r²SCAN", "program": "dft", "energy_above_hull_meV_per_atom": 23, "magnetic_order": "none"}, "notes_on_the_results": {"notes": ["Miller's ratio is the powder's d over the cube of the mean linear susceptibility. The run bounds its own numerical error at 0.05 pm/V in an entry of d."]}, "run_times": {"this_property": ["r²SCAN DFPT Raman tensors and χ⁽²⁾ with their ground state (12 atoms, 48 k-points, 80-point k-mesh for the density and further k-points of its own for the field's response): 67 s on 16 vCPUs (Intel Xeon)."]}}